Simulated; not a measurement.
{"formula": "Pb2SCl2", "space_group": "P-3m1", "property": "band gap", "method": {"name": "HSE06, without phonons or spin–orbit coupling, but for the values that name the coupling", "program": "dft", "known_error": "In our tests on ten halides of Tl or Pb, HSE06 without spin–orbit coupling missed the measured gap by 0.3 eV on average, either way."}, "notes": ["The change that spin–orbit coupling makes to the gap is from HSE06 made self-consistent with it.", "In our tests on five halides of Tl or Pb, HSE06's gap with the coupling was 0.4 to 1.0 eV narrower than the measured one."], "caution": "The crystal's structure or ground state is in some doubt; see the notes after the results.", "values": {"band_gap_eV": 2.33, "gap_type": "direct", "valence_top_at": "Γ", "conduction_bottom_at": "Γ", "least_direct_gap_eV": 2.33, "band_gap_with_spin_orbit_eV": 1.84, "least_direct_gap_with_spin_orbit_eV": 1.84}, "structure": {"cell": {"a": 4.29, "c": 8.957}, "sites": [["Pb", "2d", "1/3", "2/3", 0.1892], ["S", "1a", 0, 0, 0], ["Cl", "2d", "1/3", "2/3", 0.6443]], "relaxed_in": "r²SCAN+rVV10", "starting_structure": "a calculated one from the Alexandria database"}, "ground_state": {"method": "r²SCAN+rVV10", "program": "dft", "energy_above_hull_meV_per_atom": 65, "band_gap_eV": 1.93, "band_gap_with_spin_orbit_eV": 1.46, "magnetic_order": "none"}, "notes_on_the_results": {"notes": ["The remaining notes are on the crystal's structure and ground state.", "The crystal's relaxation moved far from the starting structure.", "The crystal's relaxation began in space group C2/m with 5 atoms in the primitive cell, and ended within 0.03 Å of the higher symmetry of space group P-3m1."]}, "run_times": {"this_property": ["HSE06 single point with band energies (5 atoms, 81 k-points, bands at 6 k-points): 12 s on 16 vCPUs (Intel Xeon).", "HSE06 single point (5 atoms, 30 k-points): 4 s on 16 vCPUs (AMD EPYC).", "HSE06+SOC single point (5 atoms, 30 k-points): 36 s on 16 vCPUs (Intel Xeon).", "Together these used 14 vCPU-minutes."]}}